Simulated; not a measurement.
{"formula": "VFe4Ni3", "space_group": "Immm", "property": "plasma frequency and Fermi velocity", "method": {"name": "r²SCAN", "program": "The DFT code and BoltzTraP2 26.3.1", "known_error": "In our tests on 28 metals, its plasma frequencies missed the measured ones by 13% in the median and were mostly too high, most of all in the magnets Fe and FeSn, at 1.7 and 2.6 times the measured."}, "notes": ["BoltzTraP2 interpolated the bands from 373 irreducible k-points. The sums over the Fermi surface are at 300 K, without spin–orbit coupling. The plasma frequency is Drude's, unscreened. All electrons are taken to have one mean free path λ, which isn't calculated. Correlations that make electrons heavier are left out.", "These are the figures of the magnetic order that is given, and can change much with that order.", "The remaining notes are on the crystal's structure and ground state.", "r²SCAN puts the magnetic metals Cr, Fe and Co too low in energy beside many of their compounds, so one that has been made can seem unstable, most of all where that element is among its competing phases.", "r²SCAN can give a metal moments that are too large, or that the real one lacks, and can choose the wrong order."], "structure": {"cell": {"a": 3.401, "b": 3.622, "c": 15.013}, "sites": [["V", "2a", 0, 0, 0], ["Fe", "4i", 0, 0, 0.2505], ["Fe", "4j", 0.5, 0, 0.1214], ["Ni", "2c", 0.5, 0.5, 0], ["Ni", "4j", 0.5, 0, 0.3781]], "relaxed_in": "r²SCAN", "starting_structure": "a calculated one from the Alexandria database"}, "values": {"plasma_frequency_eV": 4.11, "rms_fermi_velocity_1e5_m_per_s": 4.01, "resistivity_times_mean_free_path_1e-16_ohm_m2": 13.3, "lowest_plasma_frequency_eV": 3.0, "highest_plasma_frequency_eV": 4.59, "resistivity_times_mean_free_path_along_best_axis_1e-16_ohm_m2": 10.2, "resistivity_times_mean_free_path_along_worst_axis_1e-16_ohm_m2": 25.9, "spin_polarisation_of_current_percent": 34}, "ground_state": {"method": "r²SCAN", "program": "dft", "energy_above_hull_meV_per_atom": 46, "magnetic_order": "ferrimagnetic"}, "notes_on_the_results": {"notes": ["The plasma frequency is 4.59 eV along a, 4.53 along b and 3.00 along c, with a root mean square of 4.11.", "The resistivity times λ is 10.2 × 10⁻¹⁶ Ω m² along a, 11.2 along b and 25.9 along c, with a harmonic mean of 13.3.", "The mean plasma frequency is 3.36 eV for the majority spin and 2.35 eV for the minority spin, which add in squares. In these sums the two spins have 0.16 and 0.30 states per eV and atom, with root-mean-square velocities of 5.54 and 2.86 × 10⁵ m/s. With one relaxation time, the current's spin polarisation is 34%, in favour of the majority spin."]}, "run_times": {"this_property": ["r²SCAN single point with band energies, 3 runs (8 atoms, 1,125 k-points, spin-polarised): from 20 s (bands at 147 k-points) to 28 s (bands at 320 k-points) on 16 vCPUs (AMD EPYC), summing to 73 s.", "BoltzTraP2, band interpolation and Boltzmann transport, 2 runs (8 atoms, 14 bands): 9 s (147 irreducible k-points) and 11 s (373 irreducible k-points) on 4 vCPUs (Intel Xeon).", "Together these used 21 vCPU-minutes."]}}